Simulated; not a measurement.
{"material": "amorphous Ta₀.₆Zr₀.₄O₂.₃ on 4H-SiC", "family": "amorphous insulators on GaN and silicon carbide", "design": {"channel": "4H-SiC", "host": "Ta", "guest": "Zr", "share": 0.4, "nitrogen": 0}, "what": "one periodic stack of amorphous Ta₀.₆Zr₀.₄O₂.₃ and 4H-SiC(0001), with two interfaces", "formula": "Ta18Zr12C120H24O81Si120", "method": "Quenched from the melt with the learned potential PET-MAD, and partly relaxed in r²SCAN with the channel's inner planes held. The barriers use this stack's line-up, HSE06 edges for the channel, and dielectric-dependent PBE0 edges for the vibrating glass. The channel is two mirrored halves, whose backs are capped with hydrogen and face each other across a gap.", "check_against_measurements": {"summary": "Barriers for holes were compared with 18 photoemission values from three groups, mostly of simple oxides on GaN. A change of insulator within one group's values was 0.63 eV off, against 1.03 eV for predicting no change, but among the metal oxides alone it was hardly better than predicting no change. Barriers for electrons failed the same check (1.6 eV off, no better than no change), and oxynitrides, the interface's own dipole and the other properties are unchecked.", "properties": {"barrier for holes": {"bar": "missed, with an error in a change of 0.63 eV, where 0.5 was allowed and predicting no change gives 1.03", "least_change_taken_as_resolved": "0.65 eV"}}, "failed": {"barrier for electrons": "an error in a change of 1.63 eV, against a bar of 0.50 and 1.60 for predicting no change"}}, "known_limit": "Against 12 measured cases on GaN and SiC, ten of this method's conduction edges were within about 0.8 eV, as often high as low. MgO's was about 3 eV too low, and that of an oxide of Al and Ti 1.5 eV too high. So a change in the barrier for electrons between insulators was no better than predicting none.", "caveats": ["By our own rule, a cell is partly crystallised if its cations' strongest Bragg peak is over half a perfect crystal's. Glassy ones have 0.15 to 0.4 of it, and some lie between.", "The hybrid's gaps of these glasses can miss those of real films by about 2 eV either way. Silica's is 9.9 eV against a measured 8.9 (Afanas'ev and Stesmans, 2000), and MgO's barriers on GaN are 2.3 eV for holes and 0.1 for electrons, against a measured 1.2 and 2.8 (Supardan and colleagues, 2019)."], "quench_ps": 13.8, "partly_crystallised": false, "strongest_bragg_peak_of_the_cations": 0.198, "barriers_ev": {"electrons": 0.614, "holes": 1.735}, "r2scan_gap_at_one_k_point_ev": 2.717, "largest_force_left_ev_angstrom": 0.086, "structure_from_learned_potential": {"lattice_angstrom": [[9.228, 5.328, 0.0], [-9.228, 5.328, 0.0], [0.0, 0.0, 45.491]], "sites_fractional": [["Si", 0.0012, 0.4989, 0.6028], ["Si", 0.1664, 0.8318, 0.6036], ["Si", 0.9977, 0.9967, 0.6024], ["Si", 0.1641, 0.3308, 0.6022], ["Si", 0.3337, 0.6689, 0.6044], ["Si", 0.3337, 0.1674, 0.6024], ["Si", 0.4989, 0.5005, 0.6021], ["Si", 0.666, 0.8318, 0.6027], ["Si", 0.4997, 0.0006, 0.6032], ["Si", 0.6661, 0.3326, 0.6033], ["Si", 0.8349, 0.6697, 0.6022], ["Si", 0.8307, 0.1647, 0.6013], ["C", 0.1678, 0.6666, 0.5892], ["C", 0.3323, 0.9997, 0.5894], ["C", 0.1652, 0.1646, 0.5889], ["C", 0.3313, 0.5004, 0.5894], ["C", 0.4996, 0.8334, 0.5895], ["C", 0.5002, 0.3343, 0.5887], ["C", 0.6658, 0.6656, 0.5886], ["C", 0.8322, 0.9976, 0.5884], ["C", 0.6652, 0.1666, 0.5885], ["C", 0.8337, 0.5002, 0.5898], ["C", 0.002, 0.8341, 0.5885], ["C", 0.9993, 0.3323, 0.5885], ["Si", 0.1672, 0.6668, 0.5476], ["Si", 0.3329, 0.9998, 0.5475], ["Si", 0.1663, 0.166, 0.5472], ["Si", 0.3327, 0.5004, 0.5474], ["Si", 0.4997, 0.8333, 0.5476], ["Si", 0.5002, 0.3336, 0.5472], ["Si", 0.6664, 0.6664, 0.5471], ["Si", 0.8329, 0.9992, 0.547], ["Si", 0.6661, 0.1666, 0.5472], ["Si", 0.8333, 0.4999, 0.5476], ["Si", 0.0007, 0.8337, 0.5471], ["Si", 0.0001, 0.3335, 0.547], ["C", 0.1667, 0.5, 0.5333], ["C", 0.3333, 0.8333, 0.5333], ["C", 0.1667, 1.0, 0.5333], ["C", 0.3333, 0.3333, 0.5333], ["C", 0.5, 0.6667, 0.5333], ["C", 0.5, 0.1667, 0.5333], ["C", 0.6667, 0.5, 0.5333], ["C", 0.8333, 0.8333, 0.5333], ["C", 0.6667, 1.0, 0.5333], ["C", 0.8333, 0.3333, 0.5333], ["C", 0.0, 0.6667, 0.5333], ["C", 0.0, 0.1667, 0.5333], ["Si", 0.1667, 0.5, 0.4917], ["Si", 0.3333, 0.8333, 0.4917], ["Si", 0.1667, 1.0, 0.4917], ["Si", 0.3333, 0.3333, 0.4917], ["Si", 0.5, 0.6667, 0.4917], ["Si", 0.5, 0.1667, 0.4917], ["Si", 0.6667, 0.5, 0.4917], ["Si", 0.8333, 0.8333, 0.4917], ["Si", 0.6667, 1.0, 0.4917], ["Si", 0.8333, 0.3333, 0.4917], ["Si", 0.0, 0.6667, 0.4917], ["Si", 0.0, 0.1667, 0.4917], ["C", 0.1667, 0.6667, 0.4779], ["C", 0.3333, 0.0, 0.4779], ["C", 0.1667, 0.1667, 0.4779], ["C", 0.3333, 0.5, 0.4779], ["C", 0.5, 0.8333, 0.4779], ["C", 0.5, 0.3333, 0.4779], ["C", 0.6667, 0.6667, 0.4779], ["C", 0.8333, 0.0, 0.4779], ["C", 0.6667, 0.1667, 0.4779], ["C", 0.8333, 0.5, 0.4779], ["C", 0.0, 0.8333, 0.4779], ["C", 0.0, 0.3333, 0.4779], ["Si", 0.1667, 0.6667, 0.4364], ["Si", 0.3333, 0.0, 0.4364], ["Si", 0.1667, 0.1667, 0.4364], ["Si", 0.3333, 0.5, 0.4364], ["Si", 0.5, 0.8333, 0.4364], ["Si", 0.5, 0.3333, 0.4364], ["Si", 0.6667, 0.6667, 0.4364], ["Si", 0.8333, 0.0, 0.4364], ["Si", 0.6667, 0.1667, 0.4364], ["Si", 0.8333, 0.5, 0.4364], ["Si", 0.0, 0.8333, 0.4364], ["Si", 0.0, 0.3333, 0.4364], ["C", 1.0, 0.5, 0.4226], ["C", 0.1667, 0.8333, 0.4226], ["C", 0.0, 0.0, 0.4226], ["C", 0.1667, 0.3333, 0.4226], ["C", 0.3333, 0.6667, 0.4226], ["C", 0.3333, 0.1667, 0.4226], ["C", 0.5, 0.5, 0.4226], ["C", 0.6667, 0.8333, 0.4226], ["C", 0.5, 1.0, 0.4226], ["C", 0.6667, 0.3333, 0.4226], ["C", 0.8333, 0.6667, 0.4226], ["C", 0.8333, 0.1667, 0.4226], ["Si", 1.0, 0.5, 0.381], ["Si", 0.1667, 0.8333, 0.381], ["Si", 0.0, 0.0, 0.381], ["Si", 0.1667, 0.3333, 0.381], ["Si", 0.3333, 0.6667, 0.381], ["Si", 0.3333, 0.1667, 0.381], ["Si", 0.5, 0.5, 0.381], ["Si", 0.6667, 0.8333, 0.381], ["Si", 0.5, 1.0, 0.381], ["Si", 0.6667, 0.3333, 0.381], ["Si", 0.8333, 0.6667, 0.381], ["Si", 0.8333, 0.1667, 0.381], ["C", 0.1667, 0.6667, 0.3672], ["C", 0.3333, 0.0, 0.3672], ["C", 0.1667, 0.1667, 0.3672], ["C", 0.3333, 0.5, 0.3672], ["C", 0.5, 0.8333, 0.3672], ["C", 0.5, 0.3333, 0.3672], ["C", 0.6667, 0.6667, 0.3672], ["C", 0.8333, 0.0, 0.3672], ["C", 0.6667, 0.1667, 0.3672], ["C", 0.8333, 0.5, 0.3672], ["C", 0.0, 0.8333, 0.3672], ["C", 0.0, 0.3333, 0.3672], ["H", 0.1667, 0.6667, 0.3436], ["H", 0.3333, 0.0, 0.3436], ["H", 0.1667, 0.1667, 0.3436], ["H", 0.3333, 0.5, 0.3436], ["H", 0.5, 0.8333, 0.3436], ["H", 0.5, 0.3333, 0.3436], ["H", 0.6667, 0.6667, 0.3436], ["H", 0.8333, 0.0, 0.3436], ["H", 0.6667, 0.1667, 0.3436], ["H", 0.8333, 0.5, 0.3436], ["H", 0.0, 0.8333, 0.3436], ["H", 0.0, 0.3333, 0.3436], ["Si", 0.9988, 0.503, 0.0009], ["Si", 0.1671, 0.8361, 0.0003], ["Si", 0.9996, 0.003, 0.9996], ["Si", 0.1635, 0.3338, 0.9999], ["Si", 0.33, 0.6707, 0.0001], ["Si", 0.3339, 0.1704, 0.9997], ["Si", 0.498, 0.508, 0.9998], ["Si", 0.6653, 0.8369, 0.0005], ["Si", 0.4968, 0.0049, 0.9982], ["Si", 0.6626, 0.3348, 0.9994], ["Si", 0.8323, 0.6741, 0.9998], ["Si", 0.8354, 0.1718, 0.9994], ["C", 0.1653, 0.6693, 0.0143], ["C", 0.3329, 0.0039, 0.0139], ["C", 0.1664, 0.1682, 0.0134], ["C", 0.3295, 0.5026, 0.0135], ["C", 0.4984, 0.838, 0.0131], ["C", 0.499, 0.3388, 0.0131], ["C", 0.6656, 0.6708, 0.0144], ["C", 0.8331, 0.0034, 0.0134], ["C", 0.6658, 0.1691, 0.0128], ["C", 0.8296, 0.5032, 0.013], ["C", 0.0008, 0.8374, 0.0136], ["C", 0.9994, 0.336, 0.0145], ["Si", 0.1667, 0.667, 0.0555], ["Si", 0.3334, 0.0007, 0.0552], ["Si", 0.1666, 0.1665, 0.0551], ["Si", 0.3324, 0.5004, 0.0551], ["Si", 0.4998, 0.8345, 0.055], ["Si", 0.5, 0.3345, 0.055], ["Si", 0.6665, 0.6672, 0.0555], ["Si", 0.8333, 0.0006, 0.0551], ["Si", 0.6665, 0.1668, 0.0548], ["Si", 0.8322, 0.5004, 0.0549], ["Si", 0.0003, 0.8342, 0.0552], ["Si", 1.0, 0.3336, 0.0555], ["C", 0.1667, 0.5, 0.0691], ["C", 0.3333, 0.8333, 0.0691], ["C", 0.1667, 1.0, 0.0691], ["C", 0.3333, 0.3333, 0.0691], ["C", 0.5, 0.6667, 0.0691], ["C", 0.5, 0.1667, 0.0691], ["C", 0.6667, 0.5, 0.0691], ["C", 0.8333, 0.8333, 0.0691], ["C", 0.6667, 1.0, 0.0691], ["C", 0.8333, 0.3333, 0.0691], ["C", 0.0, 0.6667, 0.0691], ["C", 0.0, 0.1667, 0.0691], ["Si", 0.1667, 0.5, 0.1107], ["Si", 0.3333, 0.8333, 0.1107], ["Si", 0.1667, 1.0, 0.1107], ["Si", 0.3333, 0.3333, 0.1107], ["Si", 0.5, 0.6667, 0.1107], ["Si", 0.5, 0.1667, 0.1107], ["Si", 0.6667, 0.5, 0.1107], ["Si", 0.8333, 0.8333, 0.1107], ["Si", 0.6667, 1.0, 0.1107], ["Si", 0.8333, 0.3333, 0.1107], ["Si", 0.0, 0.6667, 0.1107], ["Si", 0.0, 0.1667, 0.1107], ["C", 0.1667, 0.6667, 0.1246], ["C", 0.3333, 0.0, 0.1246], ["C", 0.1667, 0.1667, 0.1246], ["C", 0.3333, 0.5, 0.1246], ["C", 0.5, 0.8333, 0.1246], ["C", 0.5, 0.3333, 0.1246], ["C", 0.6667, 0.6667, 0.1246], ["C", 0.8333, 0.0, 0.1246], ["C", 0.6667, 0.1667, 0.1246], ["C", 0.8333, 0.5, 0.1246], ["C", 0.0, 0.8333, 0.1246], ["C", 0.0, 0.3333, 0.1246], ["Si", 0.1667, 0.6667, 0.1661], ["Si", 0.3333, 0.0, 0.1661], ["Si", 0.1667, 0.1667, 0.1661], ["Si", 0.3333, 0.5, 0.1661], ["Si", 0.5, 0.8333, 0.1661], ["Si", 0.5, 0.3333, 0.1661], ["Si", 0.6667, 0.6667, 0.1661], ["Si", 0.8333, 0.0, 0.1661], ["Si", 0.6667, 0.1667, 0.1661], ["Si", 0.8333, 0.5, 0.1661], ["Si", 0.0, 0.8333, 0.1661], ["Si", 0.0, 0.3333, 0.1661], ["C", 1.0, 0.5, 0.1798], ["C", 0.1667, 0.8333, 0.1798], ["C", 0.0, 0.0, 0.1798], ["C", 0.1667, 0.3333, 0.1798], ["C", 0.3333, 0.6667, 0.1798], ["C", 0.3333, 0.1667, 0.1798], ["C", 0.5, 0.5, 0.1798], ["C", 0.6667, 0.8333, 0.1798], ["C", 0.5, 1.0, 0.1798], ["C", 0.6667, 0.3333, 0.1798], ["C", 0.8333, 0.6667, 0.1798], ["C", 0.8333, 0.1667, 0.1798], ["Si", 1.0, 0.5, 0.2214], ["Si", 0.1667, 0.8333, 0.2214], ["Si", 0.0, 0.0, 0.2214], ["Si", 0.1667, 0.3333, 0.2214], ["Si", 0.3333, 0.6667, 0.2214], ["Si", 0.3333, 0.1667, 0.2214], ["Si", 0.5, 0.5, 0.2214], ["Si", 0.6667, 0.8333, 0.2214], ["Si", 0.5, 1.0, 0.2214], ["Si", 0.6667, 0.3333, 0.2214], ["Si", 0.8333, 0.6667, 0.2214], ["Si", 0.8333, 0.1667, 0.2214], ["C", 0.1667, 0.6667, 0.2353], ["C", 0.3333, 0.0, 0.2353], ["C", 0.1667, 0.1667, 0.2353], ["C", 0.3333, 0.5, 0.2353], ["C", 0.5, 0.8333, 0.2353], ["C", 0.5, 0.3333, 0.2353], ["C", 0.6667, 0.6667, 0.2353], ["C", 0.8333, 0.0, 0.2353], ["C", 0.6667, 0.1667, 0.2353], ["C", 0.8333, 0.5, 0.2353], ["C", 0.0, 0.8333, 0.2353], ["C", 0.0, 0.3333, 0.2353], ["H", 0.1667, 0.6667, 0.2588], ["H", 0.3333, 0.0, 0.2588], ["H", 0.1667, 0.1667, 0.2588], ["H", 0.3333, 0.5, 0.2588], ["H", 0.5, 0.8333, 0.2588], ["H", 0.5, 0.3333, 0.2588], ["H", 0.6667, 0.6667, 0.2588], ["H", 0.8333, 0.0, 0.2588], ["H", 0.6667, 0.1667, 0.2588], ["H", 0.8333, 0.5, 0.2588], ["H", 0.0, 0.8333, 0.2588], ["H", 0.0, 0.3333, 0.2588], ["O", 0.8738, 0.4665, 0.7314], ["O", 0.481, 0.0122, 0.9623], ["Ta", 0.0129, 0.4009, 0.8367], ["O", 0.1658, 0.2139, 0.6887], ["Ta", 0.7931, 0.5858, 0.7203], ["O", 0.862, 0.0134, 0.9177], ["Zr", 0.7221, 0.8602, 0.7308], ["O", 0.9902, 0.0053, 0.963], ["O", 0.0405, 0.8062, 0.8517], ["Ta", 0.948, 0.6508, 0.8832], ["Ta", 0.4879, 0.0791, 0.7339], ["Zr", 0.5213, 0.1644, 0.6669], ["O", 0.1285, 0.3283, 0.8074], ["O", 0.4538, 0.2988, 0.688], ["O", 0.4492, 0.3, 0.906], ["O", 0.4107, 0.9027, 0.7511], ["O", 0.8906, 0.2269, 0.8606], ["Ta", 0.8506, 0.2742, 0.7295], ["O", 0.268, 0.6171, 0.7655], ["O", 0.3527, 0.1789, 0.9636], ["O", 0.9913, 0.5002, 0.9656], ["O", 0.9759, 0.3185, 0.915], ["O", 0.0736, 0.9217, 0.6932], ["O", 0.3643, 0.5192, 0.9132], ["Zr", 0.2519, 0.503, 0.7316], ["O", 0.1614, 0.3139, 0.6387], ["O", 0.0298, 0.3369, 0.7496], ["O", 0.647, 0.8373, 0.7725], ["O", 0.9875, 0.9912, 0.6392], ["O", 0.4525, 0.8079, 0.9172], ["O", 0.591, 0.3641, 0.7961], ["O", 0.1621, 0.82, 0.6396], ["O", 0.5186, 0.9828, 0.8047], ["O", 0.3592, 0.0321, 0.7012], ["Ta", 0.5018, 0.6821, 0.9374], ["O", 0.8045, 0.0894, 0.8028], ["O", 0.6644, 0.7137, 0.9152], ["Ta", 0.6494, 0.893, 0.8123], ["O", 0.484, 0.5001, 0.6387], ["O", 0.8348, 0.1611, 0.6368], ["O", 0.162, 0.217, 0.9053], ["O", 0.654, 0.1859, 0.912], ["O", 0.6376, 0.9527, 0.8567], ["O", 0.6695, 0.2019, 0.7574], ["Ta", 0.3151, 0.5044, 0.8236], ["O", 0.4974, 0.0097, 0.639], ["O", 0.0132, 0.4992, 0.6388], ["Zr", 0.6606, 0.5541, 0.8257], ["O", 0.1449, 0.7113, 0.907], ["O", 0.3367, 0.6861, 0.9637], ["O", 0.6613, 0.8198, 0.6387], ["O", 0.5562, 0.8221, 0.7043], ["O", 0.4714, 0.5628, 0.7428], ["O", 0.1947, 0.6072, 0.7015], ["O", 0.6223, 0.2056, 0.8482], ["O", 0.8356, 0.7024, 0.9644], ["O", 0.4945, 0.5344, 0.9646], ["Ta", 0.9055, 0.8286, 0.6706], ["O", 0.9332, 0.2899, 0.6927], ["O", 0.1766, 0.8315, 0.9647], ["Zr", 0.3274, 0.7889, 0.7902], ["O", 0.8669, 0.367, 0.8102], ["O", 0.6158, 0.433, 0.7334], ["Ta", 0.46, 0.3985, 0.7595], ["O", 0.6522, 0.3186, 0.9625], ["Zr", 0.11, 0.653, 0.6681], ["Ta", 0.2889, 0.8204, 0.9325], ["O", 0.3897, 0.1685, 0.7513], ["Ta", 0.0118, 0.8302, 0.8126], ["Zr", 0.6574, 0.2168, 0.8025], ["O", 0.1755, 0.8452, 0.7944], ["O", 0.7007, 0.7597, 0.8275], ["Ta", 0.0162, 0.1897, 0.9338], ["O", 0.9593, 0.8129, 0.9076], ["O", 0.716, 0.6921, 0.692], ["Ta", 0.3307, 0.375, 0.8883], ["O", 0.8517, 0.1869, 0.9635], ["O", 0.6441, 0.1667, 0.7028], ["O", 0.1786, 0.5808, 0.8211], ["O", 0.8513, 0.6553, 0.8024], ["O", 0.8397, 0.518, 0.9134], ["O", 0.4397, 0.7154, 0.8184], ["O", 0.77, 0.5714, 0.8613], ["Zr", 0.2008, 0.0969, 0.7204], ["O", 0.8558, 0.969, 0.6888], ["O", 0.4352, 0.4728, 0.797], ["Zr", 0.5116, 0.7017, 0.6693], ["Zr", 0.9672, 0.1609, 0.6666], ["O", 0.846, 0.6954, 0.6374], ["Ta", 0.7005, 0.1299, 0.8732], ["Zr", 0.9925, 0.1489, 0.7782], ["O", 0.347, 0.0051, 0.9148], ["Zr", 0.845, 0.3691, 0.9368], ["O", 0.1497, 0.313, 0.9643], ["O", 0.3669, 0.5036, 0.6885], ["O", 0.3402, 0.677, 0.6412], ["O", 0.6548, 0.3206, 0.6391], ["O", 0.6617, 0.8304, 0.9641], ["O", 0.3449, 0.1841, 0.6387], ["Ta", 0.478, 0.1778, 0.9335], ["O", 0.2002, 0.4087, 0.8601], ["O", 0.4518, 0.4732, 0.8525], ["O", 0.2648, 0.3092, 0.7448], ["O", 0.8208, 0.0788, 0.7415], ["Ta", 0.8455, 0.8368, 0.934], ["O", 0.0055, 0.9996, 0.806], ["O", 0.8284, 0.737, 0.744], ["Ta", 0.3395, 0.343, 0.6652], ["O", 0.932, 0.6524, 0.687], ["O", 0.9957, 0.5195, 0.8642], ["O", 0.0466, 0.0398, 0.7486]]}, "structure_after_r2scan": {"lattice_angstrom": [[9.228, 5.328, 0.0], [-9.228, 5.328, 0.0], [0.0, 0.0, 45.491]], "sites_fractional": [["Si", 0.0004, 0.4974, 0.6026], ["Si", 0.1646, 0.8313, 0.6026], ["Si", 0.9982, 0.996, 0.6019], ["Si", 0.1652, 0.3304, 0.6017], ["Si", 0.3315, 0.6682, 0.6025], ["Si", 0.3342, 0.1666, 0.6017], ["Si", 0.499, 0.5, 0.6015], ["Si", 0.6627, 0.8289, 0.6033], ["Si", 0.4996, 1.0, 0.6035], ["Si", 0.6658, 0.3314, 0.6037], ["Si", 0.8345, 0.6687, 0.6027], ["Si", 0.8312, 0.1636, 0.6019], ["C", 0.1655, 0.6656, 0.5885], ["C", 0.3325, 0.9986, 0.5893], ["C", 0.1655, 0.1641, 0.5885], ["C", 0.3313, 0.5001, 0.5889], ["C", 0.4989, 0.8334, 0.5892], ["C", 0.5009, 0.3339, 0.5885], ["C", 0.6661, 0.6653, 0.5888], ["C", 0.8307, 0.9959, 0.589], ["C", 0.6656, 0.1657, 0.5889], ["C", 0.833, 0.4992, 0.5901], ["C", 0.0004, 0.8327, 0.5881], ["C", 0.9992, 0.3311, 0.5886], ["Si", 0.1665, 0.6665, 0.5471], ["Si", 0.3331, 0.9995, 0.5474], ["Si", 0.1662, 0.1659, 0.547], ["Si", 0.3326, 0.5002, 0.5471], ["Si", 0.4999, 0.8336, 0.5475], ["Si", 0.5006, 0.3336, 0.5471], ["Si", 0.6667, 0.6665, 0.5472], ["Si", 0.8324, 0.9987, 0.5473], ["Si", 0.6662, 0.1664, 0.5474], ["Si", 0.833, 0.4997, 0.5478], ["Si", 0.0002, 0.8333, 0.547], ["Si", 0.9999, 0.333, 0.5471], ["C", 0.1667, 0.5, 0.5333], ["C", 0.3333, 0.8333, 0.5333], ["C", 0.1667, 1.0, 0.5333], ["C", 0.3333, 0.3333, 0.5333], ["C", 0.5, 0.6667, 0.5333], ["C", 0.5, 0.1667, 0.5333], ["C", 0.6667, 0.5, 0.5333], ["C", 0.8333, 0.8333, 0.5333], ["C", 0.6667, 1.0, 0.5333], ["C", 0.8333, 0.3333, 0.5333], ["C", 0.0, 0.6667, 0.5333], ["C", 0.0, 0.1667, 0.5333], ["Si", 0.1667, 0.5, 0.4917], ["Si", 0.3333, 0.8333, 0.4917], ["Si", 0.1667, 1.0, 0.4917], ["Si", 0.3333, 0.3333, 0.4917], ["Si", 0.5, 0.6667, 0.4917], ["Si", 0.5, 0.1667, 0.4917], ["Si", 0.6667, 0.5, 0.4917], ["Si", 0.8333, 0.8333, 0.4917], ["Si", 0.6667, 1.0, 0.4917], ["Si", 0.8333, 0.3333, 0.4917], ["Si", 0.0, 0.6667, 0.4917], ["Si", 0.0, 0.1667, 0.4917], ["C", 0.1667, 0.6667, 0.4779], ["C", 0.3333, 0.0, 0.4779], ["C", 0.1667, 0.1667, 0.4779], ["C", 0.3333, 0.5, 0.4779], ["C", 0.5, 0.8333, 0.4779], ["C", 0.5, 0.3333, 0.4779], ["C", 0.6667, 0.6667, 0.4779], ["C", 0.8333, 0.0, 0.4779], ["C", 0.6667, 0.1667, 0.4779], ["C", 0.8333, 0.5, 0.4779], ["C", 0.0, 0.8333, 0.4779], ["C", 0.0, 0.3333, 0.4779], ["Si", 0.1667, 0.6667, 0.4364], ["Si", 0.3333, 0.0, 0.4364], ["Si", 0.1667, 0.1667, 0.4364], ["Si", 0.3333, 0.5, 0.4364], ["Si", 0.5, 0.8333, 0.4364], ["Si", 0.5, 0.3333, 0.4364], ["Si", 0.6667, 0.6667, 0.4364], ["Si", 0.8333, 0.0, 0.4364], ["Si", 0.6667, 0.1667, 0.4364], ["Si", 0.8333, 0.5, 0.4364], ["Si", 0.0, 0.8333, 0.4364], ["Si", 0.0, 0.3333, 0.4364], ["C", 1.0, 0.5, 0.4226], ["C", 0.1667, 0.8333, 0.4226], ["C", 0.0, 0.0, 0.4226], ["C", 0.1667, 0.3333, 0.4226], ["C", 0.3333, 0.6667, 0.4226], ["C", 0.3333, 0.1667, 0.4226], ["C", 0.5, 0.5, 0.4226], ["C", 0.6667, 0.8333, 0.4226], ["C", 0.5, 1.0, 0.4226], ["C", 0.6667, 0.3333, 0.4226], ["C", 0.8333, 0.6667, 0.4226], ["C", 0.8333, 0.1667, 0.4226], ["Si", 1.0, 0.5, 0.381], ["Si", 0.1667, 0.8333, 0.381], ["Si", 0.0, 0.0, 0.381], ["Si", 0.1667, 0.3333, 0.381], ["Si", 0.3333, 0.6667, 0.381], ["Si", 0.3333, 0.1667, 0.381], ["Si", 0.5, 0.5, 0.381], ["Si", 0.6667, 0.8333, 0.381], ["Si", 0.5, 1.0, 0.381], ["Si", 0.6667, 0.3333, 0.381], ["Si", 0.8333, 0.6667, 0.381], ["Si", 0.8333, 0.1667, 0.381], ["C", 0.1667, 0.6667, 0.3672], ["C", 0.3333, 0.0, 0.3672], ["C", 0.1667, 0.1667, 0.3672], ["C", 0.3333, 0.5, 0.3672], ["C", 0.5, 0.8333, 0.3672], ["C", 0.5, 0.3333, 0.3672], ["C", 0.6667, 0.6667, 0.3672], ["C", 0.8333, 0.0, 0.3672], ["C", 0.6667, 0.1667, 0.3672], ["C", 0.8333, 0.5, 0.3672], ["C", 0.0, 0.8333, 0.3672], ["C", 0.0, 0.3333, 0.3672], ["H", 0.1667, 0.6667, 0.3436], ["H", 0.3333, 0.0, 0.3436], ["H", 0.1667, 0.1667, 0.3436], ["H", 0.3333, 0.5, 0.3436], ["H", 0.5, 0.8333, 0.3436], ["H", 0.5, 0.3333, 0.3436], ["H", 0.6667, 0.6667, 0.3436], ["H", 0.8333, 0.0, 0.3436], ["H", 0.6667, 0.1667, 0.3436], ["H", 0.8333, 0.5, 0.3436], ["H", 0.0, 0.8333, 0.3436], ["H", 0.0, 0.3333, 0.3436], ["Si", 0.0008, 0.5003, 0.0009], ["Si", 0.1691, 0.8335, 0.0004], ["Si", 0.001, 0.0011, 0.9996], ["Si", 0.166, 0.3325, 0.0005], ["Si", 0.3318, 0.6672, 0.0004], ["Si", 0.3378, 0.1674, 0.9989], ["Si", 0.4994, 0.5038, 0.0002], ["Si", 0.6659, 0.8332, 0.0002], ["Si", 0.4987, 0.0004, 0.9991], ["Si", 0.6653, 0.3322, 0.9998], ["Si", 0.8338, 0.6715, 0.9999], ["Si", 0.8378, 0.1692, 0.9997], ["C", 0.1669, 0.6669, 0.0143], ["C", 0.3343, 0.0012, 0.014], ["C", 0.169, 0.1661, 0.0129], ["C", 0.3316, 0.5004, 0.0137], ["C", 0.4999, 0.8344, 0.0133], ["C", 0.5009, 0.3362, 0.013], ["C", 0.6667, 0.668, 0.0142], ["C", 0.8338, 0.0001, 0.0132], ["C", 0.6678, 0.1664, 0.013], ["C", 0.8319, 0.5016, 0.0128], ["C", 0.0025, 0.8357, 0.0133], ["C", 0.0014, 0.334, 0.0147], ["Si", 0.1669, 0.6665, 0.0555], ["Si", 0.3335, 0.0003, 0.0552], ["Si", 0.1672, 0.166, 0.0549], ["Si", 0.3326, 0.5, 0.0553], ["Si", 0.5, 0.8337, 0.0551], ["Si", 0.5002, 0.3339, 0.055], ["Si", 0.6666, 0.6667, 0.0554], ["Si", 0.8333, 0.9999, 0.0551], ["Si", 0.6668, 0.1663, 0.0549], ["Si", 0.8324, 0.5002, 0.0549], ["Si", 0.0006, 0.834, 0.0551], ["Si", 0.0003, 0.3333, 0.0556], ["C", 0.1667, 0.5, 0.0691], ["C", 0.3333, 0.8333, 0.0691], ["C", 0.1667, 1.0, 0.0691], ["C", 0.3333, 0.3333, 0.0691], ["C", 0.5, 0.6667, 0.0691], ["C", 0.5, 0.1667, 0.0691], ["C", 0.6667, 0.5, 0.0691], ["C", 0.8333, 0.8333, 0.0691], ["C", 0.6667, 1.0, 0.0691], ["C", 0.8333, 0.3333, 0.0691], ["C", 0.0, 0.6667, 0.0691], ["C", 0.0, 0.1667, 0.0691], ["Si", 0.1667, 0.5, 0.1107], ["Si", 0.3333, 0.8333, 0.1107], ["Si", 0.1667, 1.0, 0.1107], ["Si", 0.3333, 0.3333, 0.1107], ["Si", 0.5, 0.6667, 0.1107], ["Si", 0.5, 0.1667, 0.1107], ["Si", 0.6667, 0.5, 0.1107], ["Si", 0.8333, 0.8333, 0.1107], ["Si", 0.6667, 1.0, 0.1107], ["Si", 0.8333, 0.3333, 0.1107], ["Si", 0.0, 0.6667, 0.1107], ["Si", 0.0, 0.1667, 0.1107], ["C", 0.1667, 0.6667, 0.1246], ["C", 0.3333, 0.0, 0.1246], ["C", 0.1667, 0.1667, 0.1246], ["C", 0.3333, 0.5, 0.1246], ["C", 0.5, 0.8333, 0.1246], ["C", 0.5, 0.3333, 0.1246], ["C", 0.6667, 0.6667, 0.1246], ["C", 0.8333, 0.0, 0.1246], ["C", 0.6667, 0.1667, 0.1246], ["C", 0.8333, 0.5, 0.1246], ["C", 0.0, 0.8333, 0.1246], ["C", 0.0, 0.3333, 0.1246], ["Si", 0.1667, 0.6667, 0.1661], ["Si", 0.3333, 0.0, 0.1661], ["Si", 0.1667, 0.1667, 0.1661], ["Si", 0.3333, 0.5, 0.1661], ["Si", 0.5, 0.8333, 0.1661], ["Si", 0.5, 0.3333, 0.1661], ["Si", 0.6667, 0.6667, 0.1661], ["Si", 0.8333, 0.0, 0.1661], ["Si", 0.6667, 0.1667, 0.1661], ["Si", 0.8333, 0.5, 0.1661], ["Si", 0.0, 0.8333, 0.1661], ["Si", 0.0, 0.3333, 0.1661], ["C", 1.0, 0.5, 0.1798], ["C", 0.1667, 0.8333, 0.1798], ["C", 0.0, 0.0, 0.1798], ["C", 0.1667, 0.3333, 0.1798], ["C", 0.3333, 0.6667, 0.1798], ["C", 0.3333, 0.1667, 0.1798], ["C", 0.5, 0.5, 0.1798], ["C", 0.6667, 0.8333, 0.1798], ["C", 0.5, 1.0, 0.1798], ["C", 0.6667, 0.3333, 0.1798], ["C", 0.8333, 0.6667, 0.1798], ["C", 0.8333, 0.1667, 0.1798], ["Si", 1.0, 0.5, 0.2214], ["Si", 0.1667, 0.8333, 0.2214], ["Si", 0.0, 0.0, 0.2214], ["Si", 0.1667, 0.3333, 0.2214], ["Si", 0.3333, 0.6667, 0.2214], ["Si", 0.3333, 0.1667, 0.2214], ["Si", 0.5, 0.5, 0.2214], ["Si", 0.6667, 0.8333, 0.2214], ["Si", 0.5, 1.0, 0.2214], ["Si", 0.6667, 0.3333, 0.2214], ["Si", 0.8333, 0.6667, 0.2214], ["Si", 0.8333, 0.1667, 0.2214], ["C", 0.1667, 0.6667, 0.2353], ["C", 0.3333, 0.0, 0.2353], ["C", 0.1667, 0.1667, 0.2353], ["C", 0.3333, 0.5, 0.2353], ["C", 0.5, 0.8333, 0.2353], ["C", 0.5, 0.3333, 0.2353], ["C", 0.6667, 0.6667, 0.2353], ["C", 0.8333, 0.0, 0.2353], ["C", 0.6667, 0.1667, 0.2353], ["C", 0.8333, 0.5, 0.2353], ["C", 0.0, 0.8333, 0.2353], ["C", 0.0, 0.3333, 0.2353], ["H", 0.1667, 0.6667, 0.2588], ["H", 0.3333, 0.0, 0.2588], ["H", 0.1667, 0.1667, 0.2588], ["H", 0.3333, 0.5, 0.2588], ["H", 0.5, 0.8333, 0.2588], ["H", 0.5, 0.3333, 0.2588], ["H", 0.6667, 0.6667, 0.2588], ["H", 0.8333, 0.0, 0.2588], ["H", 0.6667, 0.1667, 0.2588], ["H", 0.8333, 0.5, 0.2588], ["H", 0.0, 0.8333, 0.2588], ["H", 0.0, 0.3333, 0.2588], ["O", 0.9044, 0.4639, 0.7336], ["O", 0.4861, 0.0005, 0.963], ["Ta", 0.0441, 0.3896, 0.8446], ["O", 0.1746, 0.2076, 0.6865], ["Ta", 0.8401, 0.5973, 0.723], ["O", 0.859, 0.0148, 0.9162], ["Zr", 0.7464, 0.8537, 0.729], ["O", 0.9913, 0.0045, 0.9625], ["O", 0.0424, 0.7917, 0.8533], ["Ta", 0.9524, 0.6437, 0.8853], ["Ta", 0.5183, 0.0841, 0.7379], ["Zr", 0.5426, 0.1617, 0.6691], ["O", 0.2082, 0.3032, 0.7993], ["O", 0.4487, 0.278, 0.6885], ["O", 0.4665, 0.2832, 0.9061], ["O", 0.4319, 0.9139, 0.7579], ["O", 0.9404, 0.1955, 0.8633], ["Ta", 0.8763, 0.2679, 0.7324], ["O", 0.2779, 0.618, 0.7633], ["O", 0.3622, 0.1704, 0.9632], ["O", 0.995, 0.4933, 0.9656], ["O", 0.9838, 0.3121, 0.915], ["O", 0.1085, 0.9302, 0.6902], ["O", 0.3845, 0.5081, 0.9098], ["Zr", 0.2626, 0.5032, 0.7297], ["O", 0.1675, 0.3161, 0.6383], ["O", 0.057, 0.3332, 0.7508], ["O", 0.674, 0.8219, 0.7706], ["O", 0.995, 0.9914, 0.6386], ["O", 0.4529, 0.7944, 0.9167], ["O", 0.635, 0.314, 0.8107], ["O", 0.1556, 0.819, 0.6387], ["O", 0.5514, 0.9474, 0.8099], ["O", 0.3907, 0.0243, 0.7037], ["Ta", 0.5011, 0.6681, 0.9369], ["O", 0.8357, 0.0557, 0.8033], ["O", 0.6688, 0.7104, 0.9151], ["Ta", 0.6855, 0.8588, 0.8115], ["O", 0.4832, 0.4987, 0.6379], ["O", 0.8376, 0.1604, 0.6376], ["O", 0.1761, 0.2094, 0.9081], ["O", 0.6672, 0.1678, 0.9154], ["O", 0.6973, 0.9178, 0.8583], ["O", 0.7013, 0.1903, 0.761], ["Ta", 0.3455, 0.4635, 0.8213], ["O", 0.4999, 0.0067, 0.6397], ["O", 0.0154, 0.4983, 0.6385], ["Zr", 0.6892, 0.511, 0.8247], ["O", 0.147, 0.699, 0.9081], ["O", 0.3388, 0.6768, 0.9636], ["O", 0.6445, 0.8109, 0.6392], ["O", 0.5803, 0.8255, 0.7037], ["O", 0.4836, 0.5763, 0.741], ["O", 0.2497, 0.633, 0.6971], ["O", 0.6783, 0.159, 0.8552], ["O", 0.8373, 0.7003, 0.9643], ["O", 0.4948, 0.5253, 0.9647], ["Ta", 0.9328, 0.8299, 0.6705], ["O", 0.9588, 0.291, 0.6947], ["O", 0.1792, 0.8266, 0.9647], ["Zr", 0.3524, 0.7696, 0.7933], ["O", 0.9179, 0.3296, 0.8135], ["O", 0.6485, 0.45, 0.7321], ["Ta", 0.4812, 0.4115, 0.7534], ["O", 0.6588, 0.3131, 0.9631], ["Zr", 0.1344, 0.6572, 0.6653], ["Ta", 0.2913, 0.8096, 0.9333], ["O", 0.4268, 0.1869, 0.7505], ["Ta", 0.0147, 0.794, 0.8133], ["Zr", 0.7015, 0.1743, 0.8101], ["O", 0.1898, 0.8069, 0.8015], ["O", 0.7667, 0.7438, 0.8219], ["Ta", 0.0287, 0.189, 0.9349], ["O", 0.9594, 0.8074, 0.9085], ["O", 0.761, 0.702, 0.6966], ["Ta", 0.35, 0.3512, 0.8883], ["O", 0.8591, 0.1824, 0.9639], ["O", 0.67, 0.173, 0.7051], ["O", 0.2101, 0.5406, 0.8229], ["O", 0.8811, 0.6004, 0.8032], ["O", 0.8463, 0.5141, 0.9159], ["O", 0.4733, 0.6767, 0.815], ["O", 0.7777, 0.5565, 0.8642], ["Zr", 0.2411, 0.104, 0.7165], ["O", 0.8776, 0.966, 0.688], ["O", 0.5012, 0.4602, 0.7942], ["Zr", 0.4903, 0.7006, 0.6694], ["Zr", 0.9761, 0.1594, 0.6662], ["O", 0.8461, 0.6927, 0.6381], ["Ta", 0.7585, 0.0814, 0.8798], ["Zr", 0.0301, 0.1296, 0.7773], ["O", 0.3518, 0.9914, 0.9149], ["Zr", 0.8471, 0.3581, 0.9373], ["O", 0.157, 0.3158, 0.9645], ["O", 0.3833, 0.498, 0.6879], ["O", 0.3285, 0.6766, 0.6393], ["O", 0.6558, 0.3177, 0.6397], ["O", 0.6619, 0.8239, 0.9636], ["O", 0.3471, 0.1829, 0.6377], ["Ta", 0.4938, 0.1591, 0.9341], ["O", 0.2192, 0.3679, 0.8577], ["O", 0.4684, 0.4331, 0.851], ["O", 0.2919, 0.3174, 0.7375], ["O", 0.8543, 0.0713, 0.7412], ["Ta", 0.8453, 0.8331, 0.9347], ["O", 0.0364, 0.9729, 0.8018], ["O", 0.8767, 0.7429, 0.748], ["Ta", 0.3451, 0.3354, 0.6636], ["O", 0.9659, 0.6572, 0.6877], ["O", 0.0034, 0.5059, 0.8668], ["O", 0.0947, 0.0435, 0.7464]]}, "definitions": "The barrier for holes is the channel's valence edge less the insulator's, and that for electrons is the insulator's conduction edge less the channel's. By our own rule, the glass's valence edge passes over one filled level for every 20 anions, which in oxides usually puts it 0.2 to 0.7 eV under the highest, and with nitrogen can put it further. Its conduction edge passes over up to as many empty levels that are spread over fewer than ten atoms.", "run_times": ["r²SCAN and HSE06 on the channel's crystal (8 atoms): 8 s on 16 vCPUs (Intel Xeon).", "melt, quench and vibrations of the glass with PET-MAD, 6 runs (99 atoms): 1,758 to 2,033 s each on 4 vCPUs (AMD EPYC).", "r²SCAN relaxation of the glass in the DFT code, 6 runs (99 atoms): 160 to 727 s each on 16 vCPUs (AMD EPYC, Intel Xeon).", "levels of the glass in the DFT code, once with HSE06 and twice with dielectric-dependent PBE0, 6 runs (99 atoms): 276 to 419 s each on 16 vCPUs (AMD EPYC, Intel Xeon).", "melt and quench of the insulator on the channel with PET-MAD, 10 runs (279 atoms): 811 to 1,523 s each on 16 vCPUs (AMD EPYC).", "r²SCAN relaxation of the stack in the DFT code, 10 runs (375 atoms): 249 to 514 s each on 16 vCPUs (Intel Xeon)."]}